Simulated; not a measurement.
{"material": "amorphous SiO₂/largely crystalline HfO₂ with an oxide layer of 75% Sn and 25% Ag", "family": "dipole layers between amorphous silica and largely crystalline hafnia", "design": {"dopant": "Sn", "codopant": "Ag", "share": 25}, "added_cations_1e14_per_cm2": {"Ag": 1.81, "Sn": 5.44}, "method": "Learned potentials made this structure. NEP89 quenched the two films, and PET-MAD relaxed them, and then, with every mass set to 25 u, melted the middle of the stack at 5000 K, held it at 3200 K for 4.5 ps, cooled it to 1400 K in 9 ps and then to 100 K, and relaxed it. r²SCAN at 500 eV (PAW, Γ point, dipole correction) then relaxed it for up to 12 steps, towards 0.12 eV/Å. Atoms tagged 0 stayed where the potentials put them, and those tagged 2 moved as one body. The undoped stacks' and crystalline oxides' values were calculated beforehand in the DFT code, with the same PAW files. A threshold shift is the vacuum step of a blank, which is the same stack with a layer of HfO₂, less this stack's.", "check_against_measurements": "This method missed its check: for six elements, differences between mean shifts were 0.32 V off, where 0.25 was allowed and predicting no change gives 0.44. That supports a large change's direction, and not its size. The other quantities are unchecked. No measured shift was compared for Ag. No measured shift was compared for Sn.", "limits": "There is no silicon channel, gate metal or fixed charge, and the layer was put at the interface by hand. The potentials have no explicit long-range electrostatics. PET-MAD's energies favour large dipoles more than r²SCAN's do, so it probably exaggerates differences between layers. The slab's free faces can set its gap. The melt's height is fixed by an assumed volume for each oxide, which the added thickness mostly repeats.", "note": "This is one small glass. Its step scatters from glass to glass by 0.6 to 1.2 V, depending on the layer, so only the mean of many is a prediction. A state's shares are as the DFT code divides it among the atoms, and another division would give other shares.", "zero_of_the_shifts": "The blank only adds HfO₂ to HfO₂, which should shift nothing, yet its vacuum step lies 0.26 ± 0.05 V from that of the stack with no layer, for an unknown cause. So the zero of these shifts is unsure by about that much, and those from the blank were mostly more negative than the measured ones. This layer's mean shift is negative from the blank and positive from the stack with no layer, so the calculation doesn't show which way it moves a threshold.", "threshold_shift_of_all_cells_V": {"mean": -0.268, "standard_error": 0.071, "cells": 116, "mean_from_the_stack_with_no_layer": 0.018}, "left_out_of_the_mean_because": "the gap was under 0.2 eV", "r2SCAN": {"vacuum_step_hafnia_less_silica_eV": -0.162, "slab_gap_eV": 0.015, "highest_filled_state_shares": {"O": 0.93, "Si": 0.0, "Hf": 0.03, "Sn": 0.03, "Ag": 0.01}, "lowest_empty_state_shares": {"O": 0.54, "Si": 0.02, "Hf": 0.02, "Sn": 0.33, "Ag": 0.09}, "threshold_shift_V": -1.128, "largest_force_left_eV_per_angstrom": 0.09, "dopants": {"Ag": {"effective_coordination_number": 4.33, "oxygen_bond_angstrom": 2.432, "share_of_its_oxygens_on_Si": 0.56, "share_of_its_oxygens_on_Hf": 0.56}, "Sn": {"effective_coordination_number": 4.75, "oxygen_bond_angstrom": 2.04, "share_of_its_oxygens_on_Si": 0.28, "share_of_its_oxygens_on_Hf": 0.64}}, "Si_O_Si_bridges": 44, "oxygens_on_one_Si": 8, "O_O_bonds": 0}, "structure_from_the_learned_potentials": {"cell_angstrom": [10.5, 10.5, 29.0], "elements": "O Si O Si O O O Si Si Si Si O O O O O O O Si O O O O O O O O Si Si O O O Si Si Si Si O O O O O Si O Si Si O O Si O O O Si Si Si O O Si O O O O O O O O O O Si Si O O Si O O O Hf Hf O O O O Hf Hf O O Hf O O O Hf Hf O Hf O O O O O O Hf Hf Hf O Hf Hf O O O O O O O O O Hf Hf Hf O O O O Hf Hf O O O Hf O O Hf O Hf Hf O Hf O O O O Hf O O O O O O O O O Sn Sn Sn Sn O Sn O O O O O Ag O Sn O Ag", "tags": "000111001000100001110011001000101100001100001110000111111100111110111110122111221122221221111121112222111211111111122221222222111121212122122222111111111111111111111", "positions_angstrom": [[5.39, 8.342, 5.78], [2.246, 3.444, 5.864], [2.34, 6.485, 7.848], [2.529, 9.231, 11.28], [9.4, 5.192, 10.748], [5.407, 1.27, 14.731], [1.194, 2.421, 5.146], [0.856, 8.887, 6.362], [8.034, 4.62, 10.044], [4.861, 2.137, 6.478], [2.404, 6.354, 6.218], [0.125, 1.775, 7.471], [9.68, 9.619, 10.289], [1.341, 10.381, 5.924], [5.27, 7.155, 8.095], [6.27, 3.005, 6.49], [5.158, 4.375, 8.338], [3.4, 2.96, 10.259], [2.432, 1.731, 10.831], [6.256, 7.462, 12.49], [3.773, 2.955, 5.571], [7.704, 4.504, 8.374], [2.869, 9.662, 16.132], [1.265, 6.707, 12.948], [3.962, 6.274, 5.85], [1.108, 8.76, 7.96], [3.83, 6.282, 11.801], [6.443, 4.4, 7.343], [5.823, 9.786, 6.393], [7.312, 9.922, 5.804], [7.501, 0.505, 10.301], [1.628, 7.661, 5.624], [7.674, 6.704, 12.109], [7.081, 1.912, 11.0], [0.986, 2.712, 8.451], [5.941, 8.342, 8.951], [6.418, 5.698, 6.351], [5.719, 9.681, 8.022], [2.428, 8.147, 10.05], [1.052, 9.216, 11.964], [4.353, 1.982, 8.029], [0.433, 1.247, 5.968], [5.031, 0.62, 5.92], [8.786, 10.09, 6.357], [9.924, 9.256, 11.85], [5.142, 8.241, 10.327], [3.695, 8.74, 12.323], [1.553, 7.498, 8.861], [9.752, 8.802, 6.094], [9.444, 0.815, 5.505], [1.853, 4.984, 5.528], [2.413, 5.667, 12.383], [0.363, 5.139, 10.124], [4.768, 7.628, 11.782], [3.012, 0.198, 10.769], [1.874, 1.96, 12.319], [6.794, 1.973, 14.243], [5.787, 2.444, 10.207], [0.121, 3.906, 9.098], [8.699, 10.322, 7.972], [7.515, 8.457, 9.353], [7.127, 5.783, 10.814], [8.347, 5.801, 13.284], [0.377, 6.603, 9.44], [1.307, 1.725, 9.668], [2.088, 3.343, 7.462], [1.61, 4.935, 11.13], [8.327, 9.885, 9.466], [4.656, 3.021, 9.227], [8.104, 3.117, 10.652], [6.931, 1.74, 12.6], [5.295, 6.881, 6.493], [6.992, 2.985, 17.49], [7.728, 0.541, 23.85], [7.4, 9.291, 22.037], [4.984, 5.82, 19.674], [0.211, 9.27, 19.458], [6.713, 0.274, 17.516], [10.169, 0.546, 23.799], [4.872, 9.298, 21.84], [5.746, 5.808, 17.806], [2.933, 5.228, 15.584], [1.038, 4.041, 22.325], [2.478, 4.04, 23.852], [4.919, 7.546, 23.799], [8.874, 5.792, 23.425], [4.213, 4.007, 16.422], [7.728, 4.041, 23.854], [2.151, 2.291, 22.038], [8.432, 1.344, 17.124], [9.177, 7.413, 17.292], [3.488, 1.478, 16.663], [6.495, 2.297, 19.459], [7.261, 7.997, 17.274], [2.478, 0.54, 23.852], [3.276, 6.928, 19.057], [2.87, 4.74, 13.627], [8.793, 8.723, 19.019], [7.4, 2.293, 22.038], [3.623, 5.791, 23.426], [3.624, 9.29, 23.425], [6.288, 4.043, 22.327], [6.823, 3.534, 14.578], [1.566, 0.604, 16.838], [1.558, 5.734, 19.386], [2.15, 9.291, 22.037], [3.366, 4.515, 19.524], [0.602, 5.207, 15.13], [9.462, 10.305, 12.967], [0.782, 4.024, 20.168], [3.406, 7.025, 16.164], [6.204, 4.164, 20.178], [2.022, 9.928, 18.624], [1.814, 4.789, 17.359], [10.436, 2.282, 19.552], [1.037, 0.542, 22.326], [8.874, 2.292, 23.427], [10.169, 4.047, 23.796], [10.123, 2.298, 21.841], [9.554, 7.837, 15.324], [7.729, 7.541, 23.851], [1.038, 7.542, 22.324], [8.874, 9.291, 23.426], [2.478, 7.54, 23.85], [10.122, 9.301, 21.84], [10.122, 5.8, 21.84], [6.728, 9.166, 19.054], [4.678, 2.017, 18.907], [4.846, 8.914, 17.834], [3.336, 3.07, 18.064], [2.15, 5.79, 22.037], [2.711, 8.348, 17.683], [6.288, 7.542, 22.326], [0.566, 0.575, 20.28], [6.287, 0.541, 22.325], [8.439, 5.5, 16.434], [7.401, 5.791, 22.039], [10.169, 7.546, 23.796], [6.108, 7.541, 20.104], [3.623, 2.29, 23.427], [4.873, 2.297, 21.843], [4.918, 4.045, 23.798], [4.919, 0.543, 23.798], [4.872, 5.8, 21.842], [8.514, 1.774, 19.25], [10.14, 5.863, 18.389], [0.964, 7.538, 20.212], [9.823, 2.865, 17.427], [10.082, 0.211, 17.565], [10.416, 1.77, 13.404], [4.894, 0.056, 16.324], [10.065, 6.515, 13.972], [5.525, 7.448, 16.386], [0.664, 8.057, 17.634], [10.246, 4.618, 16.831], [5.662, 9.062, 15.208], [5.65, 5.939, 15.14], [6.444, 0.338, 20.182], [9.0, 7.848, 12.089], [8.048, 1.299, 15.099], [3.318, 1.996, 14.084], [1.591, 2.117, 18.281], [6.489, 4.519, 16.279], [0.95, 1.341, 15.102], [7.778, 9.417, 14.443]]}, "structure_after_r2SCAN": {"cell_angstrom": [10.5, 10.5, 29.0], "elements": "O Si O Si O O O Si Si Si Si O O O O O O O Si O O O O O O O O Si Si O O O Si Si Si Si O O O O O Si O Si Si O O Si O O O Si Si Si O O Si O O O O O O O O O O Si Si O O Si O O O Hf Hf O O O O Hf Hf O O Hf O O O Hf Hf O Hf O O O O O O Hf Hf Hf O Hf Hf O O O O O O O O O Hf Hf Hf O O O O Hf Hf O O O Hf O O Hf O Hf Hf O Hf O O O O Hf O O O O O O O O O Sn Sn Sn Sn O Sn O O O O O Ag O Sn O Ag", "tags": "000111001000100001110011001000101100001100001110000111111100111110111110122111221122221221111121112222111211111111122221222222111121212122122222111111111111111111111", "positions_angstrom": [[5.39, 8.342, 5.78], [2.246, 3.444, 5.864], [2.34, 6.485, 7.848], [2.504, 9.208, 11.323], [9.393, 5.193, 10.726], [5.358, 1.224, 14.537], [1.194, 2.421, 5.146], [0.856, 8.887, 6.362], [8.044, 4.577, 10.018], [4.861, 2.137, 6.478], [2.404, 6.354, 6.218], [0.125, 1.775, 7.471], [9.698, 9.538, 10.236], [1.341, 10.381, 5.924], [5.27, 7.155, 8.095], [6.27, 3.005, 6.49], [5.158, 4.375, 8.338], [3.432, 2.909, 10.307], [2.401, 1.718, 10.828], [6.261, 7.451, 12.416], [3.773, 2.955, 5.571], [7.704, 4.504, 8.374], [2.694, 9.583, 15.856], [1.288, 6.67, 12.823], [3.962, 6.274, 5.85], [1.108, 8.76, 7.96], [3.855, 6.266, 11.71], [6.443, 4.4, 7.343], [5.823, 9.786, 6.393], [7.312, 9.922, 5.804], [7.511, 0.452, 10.228], [1.628, 7.661, 5.624], [7.62, 6.614, 12.047], [7.108, 1.872, 10.88], [0.986, 2.712, 8.451], [5.941, 8.342, 8.951], [6.418, 5.698, 6.351], [5.719, 9.681, 8.022], [2.385, 8.145, 10.081], [1.018, 9.23, 12.008], [4.353, 1.982, 8.029], [0.433, 1.247, 5.968], [5.031, 0.62, 5.92], [8.786, 10.09, 6.357], [9.905, 9.158, 11.783], [5.12, 8.304, 10.316], [3.671, 8.695, 12.34], [1.553, 7.498, 8.861], [9.752, 8.802, 6.094], [9.444, 0.815, 5.505], [1.853, 4.984, 5.528], [2.43, 5.637, 12.241], [0.344, 5.167, 10.067], [4.76, 7.627, 11.747], [2.983, 0.196, 10.867], [1.693, 1.98, 12.274], [6.732, 1.93, 14.052], [5.843, 2.464, 10.111], [0.121, 3.906, 9.098], [8.699, 10.322, 7.972], [7.521, 8.401, 9.329], [7.085, 5.709, 10.754], [8.3, 5.69, 13.177], [0.33, 6.631, 9.392], [1.329, 1.698, 9.634], [2.088, 3.343, 7.462], [1.653, 4.943, 10.971], [8.336, 9.822, 9.43], [4.651, 3.024, 9.217], [8.176, 3.059, 10.595], [6.899, 1.641, 12.445], [5.295, 6.881, 6.493], [6.833, 2.898, 17.188], [7.472, 0.429, 23.515], [7.144, 9.179, 21.702], [4.807, 5.711, 19.346], [0.011, 9.172, 19.156], [6.552, 0.191, 17.194], [9.912, 0.434, 23.464], [4.615, 9.185, 21.506], [5.596, 5.752, 17.5], [2.744, 5.145, 15.366], [0.781, 3.928, 21.99], [2.221, 3.927, 23.517], [4.662, 7.433, 23.464], [8.617, 5.679, 23.09], [4.072, 3.95, 16.152], [7.472, 3.928, 23.519], [1.894, 2.178, 21.703], [8.278, 1.254, 16.878], [9.011, 7.327, 17.015], [3.271, 1.432, 16.261], [6.302, 2.182, 19.139], [7.102, 7.955, 16.922], [2.222, 0.428, 23.517], [3.093, 6.804, 18.738], [2.826, 4.609, 13.418], [8.6, 8.599, 18.73], [7.144, 2.18, 21.703], [3.366, 5.678, 23.092], [3.367, 9.177, 23.09], [6.031, 3.93, 21.992], [6.726, 3.496, 14.319], [1.4, 0.486, 16.635], [1.388, 5.621, 19.137], [1.894, 9.179, 21.702], [3.193, 4.392, 19.227], [0.464, 5.053, 14.86], [9.334, 10.234, 12.852], [0.571, 3.911, 19.857], [3.256, 6.937, 15.868], [5.976, 4.04, 19.846], [1.87, 9.829, 18.347], [1.641, 4.666, 17.093], [10.244, 2.172, 19.252], [0.78, 0.429, 21.991], [8.618, 2.179, 23.092], [9.912, 3.934, 23.461], [9.866, 2.186, 21.506], [9.439, 7.79, 15.052], [7.472, 7.428, 23.516], [0.782, 7.429, 21.989], [8.617, 9.178, 23.091], [2.221, 7.427, 23.515], [9.866, 9.188, 21.505], [9.865, 5.688, 21.505], [6.538, 9.054, 18.75], [4.514, 1.844, 18.505], [4.675, 8.839, 17.532], [3.167, 2.97, 17.77], [1.894, 5.677, 21.702], [2.542, 8.241, 17.401], [6.031, 7.429, 21.991], [0.364, 0.465, 19.965], [6.031, 0.428, 21.99], [8.301, 5.423, 16.196], [7.144, 5.678, 21.704], [9.913, 7.434, 23.461], [5.895, 7.444, 19.792], [3.367, 2.178, 23.092], [4.616, 2.184, 21.508], [4.662, 3.933, 23.463], [4.662, 0.43, 23.463], [4.615, 5.687, 21.507], [8.312, 1.674, 18.965], [10.014, 5.8, 18.106], [0.775, 7.439, 19.894], [9.664, 2.77, 17.163], [9.914, 0.118, 17.351], [10.318, 1.523, 13.234], [4.711, -0.011, 16.056], [10.029, 6.454, 13.761], [5.366, 7.384, 16.06], [0.482, 8.016, 17.307], [10.082, 4.525, 16.586], [5.463, 9.017, 14.899], [5.576, 5.89, 14.822], [6.229, 0.224, 19.858], [9.015, 7.751, 12.029], [8.051, 1.292, 14.821], [3.363, 2.241, 13.924], [1.441, 2.005, 18.019], [6.348, 4.475, 16.013], [0.679, 1.331, 14.944], [7.618, 9.302, 14.297]]}, "run_times": ["melt and quench of 2 cells with the learned potential PET-MAD, 64 runs (165 atoms): 2,189 to 5,012 s each on 4 vCPUs (AMD EPYC, Intel Xeon).", "r²SCAN relaxation, 127 runs (165 atoms): 136 to 1,533 s each on 16 vCPUs (AMD EPYC, Intel Xeon).", "HSE06 single point, 4 runs (165 atoms): 758 to 1,166 s each on 16 vCPUs (Intel Xeon)."]}